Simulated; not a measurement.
{"film": "amorphous In–Ga–Zn oxide (In:Ga:Zn = 1:1:2)", "defect": "one added H", "method": "Plane-wave PAW DFT in VASP 6.6.1, with the potentials In_d, Ga_d_GW, Zn, O and H, at 450 eV, in a periodic amorphous cell of about 72 metal atoms, made self-consistent at the one k-point (¼, ¼, ¼). Each run begins with a rough one in PBEsol, which in a charged cell gives a BRMIX warning, as it starts from neutral atoms. Every run is a single point at a structure that r²SCAN relaxed in our DFT code, in a cell that a learned potential had quenched. A defect's structure is a minimum from a search about one site. It needn't be the lowest there, nor its charge the stable one. The cell has one defect for about 100 O, and a uniform background cancels any charge. Its O are matched to the perfect film's by the least movement, which also names any vacant site, and a distance from the defect is from the nearest of that site and its H. r²SCAN and LAK are meta-GGAs, and HSE06 is a screened hybrid. A quadrupole coupling, as NMR sees it, is C_Q = eQV_zz/h, where V_zz is the largest principal value in size of the electric field gradient at the nucleus, with the atoms at rest and no spin. η is that tensor's asymmetry, from 0 to 1, and near 1 the sign of C_Q means little. Q is 2.85783 for ²H, −25.58 for ¹⁷O, 772 for ¹¹⁵In, 107 for ⁷¹Ga and 122 for ⁶⁷Zn, in mb (Pyykkö, Mol. Phys. 116, 1328, 2018), the last good to 8%. The cores are frozen, so their polarisation is left out. The atoms described are any H, any hydroxyl's O, the nearest metal to any H on metal and, where electrons are trapped, the nearby metal or pair of metals whose spheres gain most s electrons in r²SCAN. Beside an H, those must also match the metals that hold the electrons in our DFT code. If that leaves no O or no metal, the most changed one is added, which is that within 4 Å whose 1s level the defect moves most, up or down. In, Ga and Zn count as bonded to O within 2.65, 2.35 and 2.5 Å, and to H within 2.45, 2.2 and 2.25, and H to O within 1.3.", "film's_making": "The film is modelled by 8 cubic, periodic and stoichiometric cells of 162 atoms, with no surface and no hydrogen of their own. A learned potential cooled each from a melt, at 30 K/ps from 1,900 to 700 K, at no pressure. Most compositions were cooled more slowly, but those like this one then tend to crystallise. r²SCAN relaxed the cells to zero pressure, though a cube keeps a shear stress of about 1 GPa, and aged them: it put a vacancy (neutral, and +2) or a proton at each O, or a hydride beside each metal atom, relaxed, undid that and relaxed again, and kept any form that was over 0.04 eV lower with no O–O or metal–metal bond. A wider search can still find lower ones. A sputtered or ALD film isn't made so, and its structure may differ.", "known_errors": "Against PySCF's r²SCAN with all electrons in 11 small molecules, the gradients at In, Ga and Zn were on average 10 to 12% too small with the usual potentials, and 2 to 4% with semicore ones, which free the next s and p shells. With either they were about 4% too small at O, and 3% too large at H. In four cells of amorphous InGaZnO₄, semicore potentials raised In's by 10%, Ga's by 9% and Zn's by 4%. No value here is corrected for that. In five defects' cells with the usual potentials, a cutoff of 600 eV or four k-points moved an element's in r²SCAN by under 1% on average. No larger cell was tried, and no second code has repeated a film.", "lab_check": "Against seven measured couplings of Zn, Ga and O in crystalline oxides and hydroxides, r²SCAN's median miss was 20%, which misses our bar of 15%, LAK's 20% and HSE06's 18%. r²SCAN's were 20 to 26% too small at three Ga, 43% at the one Zn, and up to 17% too large at three O. With semicore potentials, which we tried afterwards, its median miss was 18%. We found none at In or H, or in a film.", "series": "Quadrupole couplings: added H atoms in amorphous In–Ga–Zn oxide (In:Ga:Zn = 1:1:2)", "cell": {"name": "cell 6, site 122", "atoms_with_no_defect": "In18 Ga18 Zn36 O90", "side_Å": 12.8, "film's_density_g/cm³": 5.67}, "charge": "−1", "hydrogen_is": "a hydroxyl", "atoms_within_4_Å_of_the_defect_or_described_below,_by_their_numbers_in_this_cell,_xyz_in_Å": "H 162: 0.00 0.00 0.00; O 75: 0.51 -0.59 0.57; Zn 46: 2.32 -0.06 0.88; Zn 37: -0.74 -1.60 1.85; O 147: 0.59 0.61 -2.47; O 122: -1.98 0.10 2.05; Ga 26: -0.34 -0.99 -2.69; O 157: -2.04 -0.60 -2.15; O 98: -1.06 2.80 -1.01; O 96: -1.56 -2.75 0.45; O 151: 0.49 -2.47 -1.99; In 12: -3.02 -1.56 -0.49; Ga 19: -0.14 2.32 -2.55; O 110: 3.27 -1.08 -0.63; Zn 39: 2.17 -2.55 -1.08; In 8: -0.86 1.52 3.25; O 112: 3.44 1.43 0.14; Zn 70: -0.30 -3.69 -0.65; O 74: 2.70 -1.21 2.36; Zn 40: -0.19 3.76 0.38; Zn 51: -3.51 1.10 1.28; In 3: 1.30 -0.30 3.72", "about_this_form": ["Its H is bonded as at charge +1, and metals nearby trap the two further electrons. Except in Ga-rich films with no In, such forms nearly always lie over their site's form at +1 in HSE06, even with the Fermi level at the conduction edge."], "nuclei": [{"nucleus": "²H of atom 162", "is": "a hydroxyl's H", "neighbours_(and_how_many_O_each_metal_has)": "nearest O at 0.966 and 2.62 Å; its O has Zn at 1.91 Å (4 O), Zn at 2.05 Å (5 O)", "C_Q_MHz": {"r²SCAN": 0.303, "LAK": 0.304, "HSE06": 0.305}, "η": {"r²SCAN": 0.06, "LAK": 0.06, "HSE06": 0.06}}, {"nucleus": "¹⁷O of atom 75", "is": "a hydroxyl's O", "neighbours_(and_how_many_O_each_metal_has)": "Zn at 1.91 Å (4 O), Zn at 2.05 Å (5 O); H at 0.966 Å", "from_the_defect_Å": 0.97, "in_the_perfect_film": "Zn at 1.95 Å (4 O), Zn at 2.02 Å (4 O), In at 2.18 Å (6 O), In at 2.21 Å (6 O)", "moved_from_there_Å": 1.57, "in_the_perfect_film_in_r²SCAN": {"C_Q_MHz": 2.33, "η": 0.28}, "C_Q_MHz": {"r²SCAN": 7.17, "LAK": -7.21, "HSE06": 7.26}, "η": {"r²SCAN": 0.95, "LAK": 0.96, "HSE06": 0.94}}, {"nucleus": "¹¹⁵In of atom 3", "is": "a metal with a share of the trapped electrons", "neighbours": "O at 2.15, 2.16 and 2.24 Å; nearest metal In at 2.87 Å", "from_the_defect_Å": 3.95, "in_the_perfect_film": "O at 2.13, 2.16, 2.18, 2.27, 2.28 and 2.28 Å; nearest metal Zn at 2.96 Å", "moved_from_there_Å": 0.52, "s_electrons_gained_in_r²SCAN": 0.23, "in_the_perfect_film_in_r²SCAN": {"C_Q_MHz": -215, "η": 0.55}, "C_Q_MHz": {"r²SCAN": -280, "LAK": -299, "HSE06": -303}, "η": {"r²SCAN": 0.94, "LAK": 0.87, "HSE06": 0.9}}], "other_atoms_within_4_Å": {"columns": "the atom (and its neighbours), its distance from the defect in Å, C_Q in MHz in the perfect film in r²SCAN, the same here in r²SCAN, LAK and HSE06, and η here in r²SCAN", "rows": ["Zn 46 (4 O) 2.48 31.5 23.3 23.7 23.9 0.22", "Zn 37 (5 O, was 4 O) 2.55 -22.8 -8.8 -8.7 -8.7 0.85", "O 147 (Ga2Zn) 2.62 -4.05 -4.28 -4.04 -4.45 0.52", "O 122 (In2Zn2) 2.85 -1.41 1.75 1.58 1.73 0.77", "Ga 26 (4 O) 2.89 14.5 16.6 16.5 17.2 0.93", "O 157 (In2Ga) 3.02 5.82 5.77 5.28 6.07 0.11", "O 98 (GaZn2) 3.16 4.58 -4.40 -4.11 4.61 0.99", "O 96 (InZn3) 3.20 3.33 -2.74 -2.64 -2.87 0.72", "O 151 (InGaZn2) 3.21 -2.88 2.95 2.76 3.02 0.77", "In 12 (5 O) 3.43 -138 -149 -149 -159 0.12", "Ga 19 (4 O) 3.45 -10.6 9.4 9.5 9.8 0.85", "O 110 (Ga2Zn2) 3.50 2.17 2.78 2.67 2.86 0.45", "Zn 39 (4 O) 3.52 -11.9 -14.0 -14.3 -14.5 0.53", "In 8 (5 O, was 6 O) 3.69 -222 -142 -136 -150 0.67", "O 112 (Ga2Zn2) 3.73 -1.61 -1.90 -1.82 -2.01 0.34", "Zn 70 (4 O) 3.75 14.1 14.9 15.3 15.2 0.22", "O 74 (In2Zn2) 3.78 -1.08 -1.62 -1.39 -1.75 0.52", "Zn 40 (4 O) 3.79 -20.7 -23.7 -23.9 -24.9 0.14", "Zn 51 (4 O) 3.90 21.9 23.3 23.7 24.0 0.62"]}, "run_times": ["r²SCAN ground state, with core levels and field gradients, in VASP, 2 runs (162 to 163 atoms): 575 to 721 s each on 16 vCPUs (AMD EPYC).", "LAK ground state, with core levels and field gradients, in VASP (163 atoms): 947 s on 16 vCPUs (AMD EPYC).", "HSE06 ground state, with core levels and field gradients, in VASP (163 atoms): 3,875 s on 16 vCPUs (AMD EPYC)."]}